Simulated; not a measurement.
{"formula": "PdSe2", "space_group": "P2_1/c", "property": "effective masses", "method": {"name": "r²SCAN+rVV10 without spin–orbit coupling or phonons, as the bare bands' conductivity masses, averaged over each edge's carriers at 300 K", "program": "The DFT code and BoltzTraP2 26.3.1"}, "notes": ["The layers lie in the bc plane.", "A carrier's mass is the harmonic mean over directions.", "The distance to the next band is the least at one k-point, among the states within 0.1 eV of the edge.", "Coordinates of k are in the reciprocal axes of the conventional cell."], "caution": "Some of these results are doubtful; see the notes after them.", "structure": {"cell": {"a": 4.176, "b": 5.723, "c": 5.88, "beta": 110.62}, "sites": [["Pd", "2a", 0, 0, 0], ["Se", "4e", 0.191, 0.1098, 0.6658]], "relaxed_in": "r²SCAN+rVV10", "starting_structure": "a calculated one from the Alexandria database"}, "values": {"electron_mass_mₑ": 0.44, "electron_masses_by_direction_mₑ": {"at 23° from c": 0.35, "along b": 0.35, "at 23° from the normal to the bc plane": 0.85}, "electron_mass_within_layers_mₑ": 0.37, "electron_density_of_states_mass_mₑ": 1.2, "effective_density_of_conduction_states_at_300_K_per_cm3": 3.1e+19, "conduction_bottom_at": "near k = (0.23, 0.34, −0.58)", "distance_to_the_next_conduction_band_eV": 0.46, "hole_mass_mₑ": 0.77, "hole_masses_by_direction_mₑ": {"at 17° from the normal to the bc plane": 0.3, "at 17° from c": 2.6, "along b": 4.7}, "hole_mass_within_layers_mₑ": 2.4, "hole_density_of_states_mass_mₑ": 2.2, "effective_density_of_valence_states_at_300_K_per_cm3": 8.1e+19, "valence_top_at": "Γ", "distance_to_the_next_valence_band_eV": 0.82}, "ground_state": {"method": "r²SCAN+rVV10", "program": "dft", "energy_above_hull_meV_per_atom": 10, "magnetic_order": "none"}, "notes_on_the_results": {"notes": ["The gap of these bands, 0.43 eV, is well under HSE06's with spin–orbit coupling, 1.04, so their edges may be other states than the real ones, or have other shapes.", "The remaining notes are on the crystal's structure and ground state.", "The crystal lies 10 meV per atom above another structure of this formula, one built by analogy with a form of PtSe₂, in space group P-3m1.", "In r²SCAN+rVV10, a gap as narrow as this crystal's is often half the real one, or less."], "on_the_method": {"known_error": "These bands' gap is far from HSE06's, which our tests don't cover, and a light band's mass can then be off by a factor of two or more."}}, "run_times": {"this_property": ["r²SCAN+rVV10 single point with band energies, 2 runs (6 atoms, 162 k-points): 10 s (bands at 1 k-point) and 17 s (bands at 126 k-points) on 4 vCPUs (AMD EPYC).", "r²SCAN+rVV10 single point with band energies, 4 runs (6 atoms, 162 k-points): from 5 s (bands at 254 k-points) to 11 s (bands at 281 k-points) on 16 vCPUs (AMD EPYC), summing to 34 s.", "BoltzTraP2, band interpolation and Boltzmann transport (6 atoms, 4 bands, 625 irreducible k-points): 8 s on 4 vCPUs (Intel Xeon).", "Together these used 11 vCPU-minutes."]}}